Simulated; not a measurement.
{"formula": "InVO4", "space_group": "Cmcm", "property": "the elastic constants, and the bulk, shear and Young's moduli", "method": {"name": "small strains, starting from the crystal as relaxed in r²SCAN+D4", "program": "our DFT code", "run_in": "r²SCAN+D4", "as_run": ["Our DFT code strained the relaxed crystal, in r²SCAN+D4."], "by_quantity": ["bulk modulus: r²SCAN+D4, Hill's mean"], "in_general": "The cell is strained slightly along each independent direction, its atoms are relaxed, and the elastic constants are read from the stresses, in the ground state's own method and magnetic order. The moduli are Hill's means for a dense polycrystal at 0 K. They say how a perfect crystal gives at first, and nothing of when it yields or breaks. Our DFT code, VASP or ABINIT gives the forces and stresses, and our own scripts fit the constants to them. Outside our DFT code they also relax the atoms, and they correct VASP's stress for its cutoff."}, "notes": ["Our DFT code strained the relaxed crystal, in r²SCAN+D4."], "structure": {"cell": {"a": 5.741, "b": 8.469, "c": 6.621}, "sites": [["In", "4a", 0, 0, 0], ["V", "4c", 0, 0.3613, 0.25], ["O", "8f", 0, 0.2494, 0.0446], ["O", "8g", 0.2432, 0.977, 0.25]], "relaxed_in": "r²SCAN+D4", "starting_structure": "a measured one from the Crystallography Open Database"}, "values": {"bulk_modulus_in_GPa": 88, "shear_modulus_in_GPa": 45, "Young's_modulus_in_GPa": 116}, "notes_on_the_results": {"notes": ["Elastic constants in GPa (atoms relaxed under strains of about 1%, x along a and y in the plane of a and b): C₁₁ = 219, C₁₂ = 69.6, C₁₃ = 79.1, C₂₂ = 102, C₂₃ = 42.6, C₃₃ = 154, C₄₄ = 49.5, C₅₅ = 53.8, C₆₆ = 36.4.", "A polycrystal, by Hill's mean: bulk modulus 88.1 GPa, shear modulus 45.5 GPa, Young's modulus 116 GPa, Poisson's ratio 0.28.", "A scan of these strained cells with the program dftd4 found no sharp step in D4."]}, "run_times": {"this_calculation": ["Our DFT code, r²SCAN+D4 relaxation in a fixed cell for the elastic constants, 7 runs (12 atoms, 128 k-points): from 8 s (1 step) to 31 s (6 steps) on 16 vCPUs, summing to 2.2 min.", "dftd4, D4 dispersion coefficients under strain (12 atoms): 2 s on 4 vCPUs (AMD EPYC).", "Together these used 36 vCPU-minutes."]}}